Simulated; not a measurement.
{"molecule": "GeMe3F", "what": "How fluorotrimethylgermane ionises, takes up an electron and breaks into ions, in the gas", "formula": "C3H9FGe", "ligands": {"Me": "methyl"}, "about": "Each species is calculated as one molecule in vacuum, in its lowest form found. Molecules are chosen to fill series, and some have never been made.", "series": ["The ions of MMe3F, in the gas", "The ions of GeFX3, in the gas", "The ions of GeMe3X, in the gas", "The ions of GeMeₙF, in the gas", "The ions of GeMe₄₋ₙFₙ, in the gas", "Ions by the loss of Me from MMe3F, in the gas", "Ions by the loss of X from GeFX3, in the gas", "Ions by the loss of Me from GeMe3X, in the gas", "Ions by the loss of Me from GeMeₙF, in the gas", "Ions by the loss of Me from GeMe₄₋ₙFₙ, in the gas", "Ions by the loss of F from MMe3F, in the gas", "Ions by the loss of F from GeFX3, in the gas", "Ions by the loss of X from GeMe3X, in the gas", "Ions by the loss of F from GeMeₙF, in the gas", "Ions by the loss of F from GeMe₄₋ₙFₙ, in the gas"], "method": {"program": "PySCF 2.15.1, with density fitting. Our own code converges most of its orbitals, by direct minimisation, moves the atoms, and does some of its sums in a faster order.", "structures": "Relaxed in ωB97X-D3(BJ) and def2-TZVP (def2-SVP on C and H past 12 atoms), with core potentials beyond Kr, and with diffuse s and p functions for an anion. Differences of its forces gave the harmonic vibrations. Hirshfeld's charges and spins rest on spherical, spin-restricted Hartree–Fock atoms in their ground configurations, with fractional fillings.", "search": "A neutral's shapes, conformers and spins were searched with the learned potential OrbMol-v2, and then with DFT. Each ion was relaxed in its likely spins, first in def2-SVP, from the neutral's structure, from forms that the potential proposed and, with up to 8 atoms, from stretched and bent ones. It's the lowest form that any start reached, even if its bonds changed. Other isomers weren't searched for, and may lie lower.", "energies": "Differences of single points on those structures, with all electrons and scalar relativity (X2C), in x2c-TZVPPall with diffuse s, p and d functions (on H, x2c-TZVPall with a diffuse s). Each electronic state is the lowest found in ωB97X-D3(BJ), and the other methods start from it. Open shells are unrestricted, and so is a singlet where that was found to lower it. The main method is ωB97M-V, whose VV10 term is added after convergence, and B2GP-PLYP is a double hybrid. Each species has the spin that is lowest in ωB97M-V, unless all three other functionals put another lower. PBE0, and r²SCAN more so, tend to spread a hole or an extra electron too widely, which makes such ions too stable. An anion counts only if it holds its electron, in ωB97M-V and at its own structure, since the energy of one that doesn't depends on the basis.", "CCSD(T)": "On BHandHLYP's determinant of the same state, in x2c-QZVPPall with diffuse s to f functions (on H, x2c-TZVPPall with diffuse s and p). The empty orbitals are cut to the natural ones with fillings over about 10⁻⁴, and MP2 adds the rest. The valence is correlated, with the outer core of groups 1 to 12 and the filled d shell of groups 13 and 14. It isn't extrapolated to a complete basis.", "shared_terms": "Every method's value includes the same spin–orbit shift, from two-component X2C with Boettger's screening, in a split-valence basis, with 30% exact and 70% non-collinear Slater exchange, whose spin part is scaled where a transition metal's spin would otherwise change. In tests that scaling itself lowered a state by up to 0.14 eV (2% of an ionisation energy), and which states had it isn't recorded. The shift can also miss much of a degenerate level's lowering, which matters most in small radicals of heavy metals. Adiabatic values and thresholds are for 0 K, with the same unscaled zero-point energies. Vertical ones have none. An affinity is positive where the anion lies below the neutral.", "neutrals_whose_search_was_refined_in_PBE0-D3(BJ)_in_dft": ["GeMe3F", "GeMe2F", "CH3", "GeMe3"]}, "checks_against_measurements": ["On 58 measured vertical ionisation energies of main-group molecules (all closed-shell, and mostly halides, hydrides and organics), ωB97M-V is off by a mean of 0.14 eV (1.3%), which passes the limit of 3% that was set beforehand, as do its trends. It had no case like this one, so this counts as unchecked.", "On 34 measured adiabatic ionisation energies of main-group molecules (mostly small hydrides, halides and alkyls, and none of Ga, In, Sn or Zn), ωB97M-V is off by a mean of 0.16 eV (1.6%), which passes the limit of 3% that was set beforehand, as do its trends. It had no case like this one, so this counts as unchecked.", "On 16 measured thresholds of dissociative ionisation (of halomethanes, three hydrides and three carbonyls), ωB97M-V is off by a mean of 0.25 eV (2.1%), which passes the limit of 3% that was set beforehand, as do its trends. It had no case like this one, so this counts as unchecked.", "Vertical affinities and the other thresholds have no check of their own."], "check_of_the_search": "120 of these molecules, of up to 25 atoms, were drawn at random and calculated again from other starts, with twice the search. Of 63 main-group ones, 59 kept their ionisation energies and adiabatic affinity within 0.05 eV (about 0.5% of an ionisation energy), and in 1 a value changed by over 0.2 eV or only one search found the ion. Of 57 with a transition metal, 54 kept their ionisation energies and adiabatic affinity within 0.05 eV (about 0.5% of an ionisation energy), and in none a value changed by over 0.2 eV or only one search found the ion.", "check_in_a_second_code": "Psi4 1.11 repeated ωB97M-V's single points for 56 small molecules drawn at random, from its own first guess and with no search for the electronic state. Of 99 adiabatic ionisation energies and affinities, 88 agree within 0.02 eV (about 0.2% of an ionisation energy, or 1% of an affinity), and 9 differ by over 0.1 eV. In 8 of those Psi4's total energies are the higher, as they would be if it stopped in a higher state. The median difference is 0.3 meV. ", "ionisation": {"vertical_ionisation_energy": {"eV": {"ωB97M-V": 10.61, "PBE0-D3(BJ)": 10.38, "r²SCAN-D4": 10.16, "B2GP-PLYP-D3(BJ)": 10.62, "CCSD(T)": 10.76}, "agreement": "They agree on its sign, and span 0.60 eV (6% of ωB97M-V's).", "of_which_eV": {"spin–orbit": -0.03}}, "adiabatic_ionisation_energy": {"eV": {"ωB97M-V": 9.62, "PBE0-D3(BJ)": 9.49, "r²SCAN-D4": 9.36, "B2GP-PLYP-D3(BJ)": 9.6, "CCSD(T)": 9.73}, "agreement": "They agree on its sign, and span 0.37 eV (4% of ωB97M-V's).", "of_which_eV": {"zero-point": -0.07, "spin–orbit": 0.0}}, "the_ion's_relaxation_from_the_neutral's_structure_in_ωB97M-V_eV": -0.95, "the_orbital_that_is_emptied_in_ωB97M-V": {"percent_on": {"C 2p": 63, "Ge 4p": 13, "F 2p": 10, "H 1s": 8}, "rms_radius_Å": 1.9, "without_that_electron_it_is_a": "doublet"}}, "attachment": {"notes": ["At the neutral's structure, GeMe3F⁻ isn't bound in these calculations, so no vertical affinity is given.", "No form of GeMe3F⁻ was found that holds its electron and lies less than 1 eV above GeMe3F, in ωB97X-D3(BJ) and without zero-point energy.", "With its dipole of 2.7 D in ωB97M-V, the neutral may hold an electron very weakly at its own structure, farther out than these bases reach."]}, "breaking": {"a_threshold_is": "The least energy that an electron has to bring, for two parts at rest in their lowest forms. An ion can appear later than that, since no barrier or rate of breaking is calculated, and attachment happens only at the molecule's resonances, which aren't calculated either. A negative threshold means that the step gives out energy. To break a bond into neutrals or an ion pair, an electron usually has to excite the molecule first, which can take several eV more than the energy given. Only the breaks that are listed were calculated, and another, such as one within a ligand or the loss of H2 or HX, may need less.", "breaks": [{"parts": [{"species": "GeMe2F", "name": "fluorodimethylgermanium", "spins": {"GeMe2F": "doublet", "GeMe2F⁺": "singlet", "GeMe2F⁻": "singlet"}, "in_ωB97M-V_eV": {"adiabatic ionisation energy": 6.99, "adiabatic electron affinity": 1.77}}, {"species": "CH3", "name": "methyl radical", "spins": {"CH3": "doublet", "CH3⁺": "singlet", "CH3⁻": "singlet"}, "in_ωB97M-V_eV": {"adiabatic ionisation energy": 9.74, "adiabatic electron affinity": 0.05}}], "thresholds": [{"bond dissociation energy at 0 K": "GeMe3F → GeMe2F + CH3", "eV": {"ωB97M-V": 3.46, "PBE0-D3(BJ)": 3.38, "r²SCAN-D4": 3.2, "B2GP-PLYP-D3(BJ)": 3.43, "CCSD(T)": 3.53}, "agreement": "They agree on its sign, and span 0.33 eV (10% of ωB97M-V's).", "of_which_eV": {"zero-point": -0.21, "spin–orbit": 0.0}}, {"dissociative ionisation": "e⁻ + GeMe3F → GeMe2F⁺ + CH3 + 2 e⁻", "eV": {"ωB97M-V": 10.46, "PBE0-D3(BJ)": 10.4, "r²SCAN-D4": 10.3, "B2GP-PLYP-D3(BJ)": 10.43, "CCSD(T)": 10.58}, "agreement": "They agree on its sign, and span 0.28 eV (3% of ωB97M-V's).", "of_which_eV": {"zero-point": -0.19, "spin–orbit": 0.0}, "dissociation_energy_of_GeMe3F⁺_into_these_in_ωB97M-V_eV": 0.84}, {"dissociative ionisation": "e⁻ + GeMe3F → GeMe2F + CH3⁺ + 2 e⁻", "eV": {"ωB97M-V": 13.2, "PBE0-D3(BJ)": 13.37, "r²SCAN-D4": 13.35, "B2GP-PLYP-D3(BJ)": 13.21, "CCSD(T)": 13.34}, "agreement": "They agree on its sign, and span 0.17 eV (1% of ωB97M-V's).", "of_which_eV": {"zero-point": -0.17, "spin–orbit": 0.0}, "dissociation_energy_of_GeMe3F⁺_into_these_in_ωB97M-V_eV": 3.58}, {"dissociative attachment": "e⁻ + GeMe3F → GeMe2F⁻ + CH3", "eV": {"ωB97M-V": 1.7, "PBE0-D3(BJ)": 1.74, "r²SCAN-D4": 1.56, "B2GP-PLYP-D3(BJ)": 1.74, "CCSD(T)": 1.75}, "agreement": "They agree on its sign, and span 0.19 eV (11% of ωB97M-V's).", "of_which_eV": {"zero-point": -0.27, "spin–orbit": 0.0}}, {"dissociative attachment": "e⁻ + GeMe3F → GeMe2F + CH3⁻", "eV": {"ωB97M-V": 3.41, "PBE0-D3(BJ)": 3.45, "r²SCAN-D4": 3.33, "B2GP-PLYP-D3(BJ)": 3.48, "CCSD(T)": 3.48}, "agreement": "They agree on its sign, and span 0.15 eV (4% of ωB97M-V's).", "of_which_eV": {"zero-point": -0.24, "spin–orbit": 0.0}}, {"ion pair": "e⁻ + GeMe3F → GeMe2F⁺ + CH3⁻ + e⁻", "eV": {"ωB97M-V": 10.4, "PBE0-D3(BJ)": 10.47, "r²SCAN-D4": 10.43, "B2GP-PLYP-D3(BJ)": 10.48, "CCSD(T)": 10.52}, "agreement": "They agree on its sign, and span 0.12 eV (1% of ωB97M-V's).", "of_which_eV": {"zero-point": -0.22, "spin–orbit": 0.0}}]}, {"parts": [{"species": "GeMe3", "name": "trimethylgermanium", "spins": {"GeMe3": "doublet", "GeMe3⁺": "singlet", "GeMe3⁻": "singlet"}, "in_ωB97M-V_eV": {"adiabatic ionisation energy": 6.23, "adiabatic electron affinity": 1.22}}, {"species": "F", "name": "fluorine atom", "spins": {"F": "doublet", "F⁺": "triplet", "F⁻": "singlet"}, "in_ωB97M-V_eV": {"adiabatic ionisation energy": 17.43, "adiabatic electron affinity": 3.34}}], "thresholds": [{"bond dissociation energy at 0 K": "GeMe3F → GeMe3 + F", "eV": {"ωB97M-V": 5.76, "PBE0-D3(BJ)": 5.6, "r²SCAN-D4": 5.69, "B2GP-PLYP-D3(BJ)": 5.76, "CCSD(T)": 5.83}, "agreement": "They agree on its sign, and span 0.23 eV (4% of ωB97M-V's).", "of_which_eV": {"zero-point": -0.09, "spin–orbit": 0.0}}, {"dissociative ionisation": "e⁻ + GeMe3F → GeMe3⁺ + F + 2 e⁻", "eV": {"ωB97M-V": 12.0, "PBE0-D3(BJ)": 11.87, "r²SCAN-D4": 12.06, "B2GP-PLYP-D3(BJ)": 12.01, "CCSD(T)": 12.16}, "agreement": "They agree on its sign, and span 0.29 eV (2% of ωB97M-V's).", "of_which_eV": {"zero-point": -0.09, "spin–orbit": 0.0}, "dissociation_energy_of_GeMe3F⁺_into_these_in_ωB97M-V_eV": 2.38}, {"dissociative ionisation": "e⁻ + GeMe3F → GeMe3 + F⁺ + 2 e⁻", "eV": {"ωB97M-V": 23.19, "PBE0-D3(BJ)": 23.03, "r²SCAN-D4": 23.22, "B2GP-PLYP-D3(BJ)": 23.13, "CCSD(T)": 23.16}, "agreement": "They agree on its sign, and span 0.19 eV (1% of ωB97M-V's).", "of_which_eV": {"zero-point": -0.09, "spin–orbit": 0.0}, "dissociation_energy_of_GeMe3F⁺_into_these_in_ωB97M-V_eV": 13.57}, {"dissociative attachment": "e⁻ + GeMe3F → GeMe3⁻ + F", "eV": {"ωB97M-V": 4.54, "PBE0-D3(BJ)": 4.5, "r²SCAN-D4": 4.56, "B2GP-PLYP-D3(BJ)": 4.6, "CCSD(T)": 4.57}, "agreement": "They agree on its sign, and span 0.10 eV (2% of ωB97M-V's).", "of_which_eV": {"zero-point": -0.16, "spin–orbit": 0.0}}, {"dissociative attachment": "e⁻ + GeMe3F → GeMe3 + F⁻", "eV": {"ωB97M-V": 2.43, "PBE0-D3(BJ)": 2.38, "r²SCAN-D4": 2.41, "B2GP-PLYP-D3(BJ)": 2.41, "CCSD(T)": 2.49}, "agreement": "They agree on its sign, and span 0.11 eV (5% of ωB97M-V's).", "of_which_eV": {"zero-point": -0.09, "spin–orbit": 0.0}}, {"ion pair": "e⁻ + GeMe3F → GeMe3⁺ + F⁻ + e⁻", "eV": {"ωB97M-V": 8.66, "PBE0-D3(BJ)": 8.65, "r²SCAN-D4": 8.77, "B2GP-PLYP-D3(BJ)": 8.66, "CCSD(T)": 8.81}, "agreement": "They agree on its sign, and span 0.16 eV (2% of ωB97M-V's).", "of_which_eV": {"zero-point": -0.09, "spin–orbit": 0.0}}]}], "notes": ["In ωB97M-V the lowest dissociative ionisation here is e⁻ + GeMe3F → GeMe2F⁺ + CH3 + 2 e⁻, at 10.46 eV. It's the lowest in the other methods too.", "In ωB97M-V the lowest dissociative attachment here is e⁻ + GeMe3F → GeMe2F⁻ + CH3, at 1.70 eV. It's the lowest in the other methods too."]}, "structures": [{"species": "GeMe3F", "spin": "singlet", "in_ωB97X-D3(BJ)": {"parts": [{"part": "Ge", "count": 1, "Hirshfeld_charge_e": 0.48}, {"part": "Me", "count": 3, "distances_Å": {"Ge–C": 1.939}, "Hirshfeld_charge_e": -0.07}, {"part": "F", "count": 1, "distances_Å": {"Ge–F": 1.763}, "Hirshfeld_charge_e": -0.28}], "angles_degrees": {"C–Ge–C": [113], "C–Ge–F": [105]}, "zero_point_energy_eV": 3.06, "atoms_Å": "Ge 0.000 0.000 0.000; C -1.053 -1.544 0.517; H -1.435 -2.064 -0.374; H -1.909 -1.233 1.134; H -0.439 -2.248 1.097; C -1.043 1.374 -0.886; H -1.899 1.666 -0.261; H -0.424 2.263 -1.072; H -1.424 1.004 -1.851; C 1.620 -0.466 -0.957; H 2.226 0.433 -1.144; H 1.375 -0.930 -1.925; H 2.219 -1.178 -0.370; F 0.543 0.726 1.512"}}, {"species": "GeMe3F⁺", "spin": "doublet", "⟨S²⟩_in_ωB97M-V": 0.75, "starts_relaxed": {"by the learned potential": 20, "by DFT": 2}, "in_ωB97X-D3(BJ)": {"parts": [{"part": "Ge", "count": 1, "Hirshfeld_charge_e": 0.64, "Hirshfeld_spin": 0.17}, {"part": "Me", "count": 2, "distances_Å": {"Ge–C": 1.91}, "Hirshfeld_charge_e": 0.11, "Hirshfeld_spin": 0.06}, {"part": "Me", "count": 1, "distances_Å": {"Ge–C": 2.289}, "Hirshfeld_charge_e": 0.33, "Hirshfeld_spin": 0.68}, {"part": "F", "count": 1, "distances_Å": {"Ge–F": 1.712}, "Hirshfeld_charge_e": -0.19, "Hirshfeld_spin": 0.04}], "angles_degrees": {"C–Ge–C": [101, 130], "C–Ge–F": [94, 111]}, "zero_point_energy_eV": 2.988, "atoms_Å": "Ge 0.000 0.000 0.000; C -1.334 -1.300 0.423; H -1.759 -1.737 -0.492; H -2.122 -0.845 1.040; H -0.835 -2.092 1.006; C -1.248 1.572 -1.100; H -2.010 1.716 -0.324; H -0.468 2.336 -1.194; H -1.519 0.993 -1.992; C 1.516 -0.135 -1.155; H 2.012 0.841 -1.243; H 1.221 -0.513 -2.144; H 2.212 -0.850 -0.686; F 0.321 1.020 1.338"}}], "run_times": ["ωB97X-D3(BJ) relaxations of a neutral species, with its vibrations, and its single points in four functionals and with spin–orbit coupling, and its ions at that structure, its Hartree–Fock orbitals and its dipole in small fields, in PySCF, 5 runs (1 to 14 atoms): 14 to 564 s each on 4 vCPUs (AMD EPYC, Intel Xeon).", "CCSD(T) in a quadruple-zeta basis, in PySCF, 15 runs (10 to 14 atoms): 75 to 1,786 s each on 16 vCPUs (AMD EPYC).", "search over the ions' shapes, conformers and spins, with the learned potential OrbMol-v2, 4 runs (4 to 14 atoms): 24 to 44 s each on 4 vCPUs (AMD EPYC).", "ωB97X-D3(BJ) relaxations of a cation, with its vibrations, and its single points in four functionals and with spin–orbit coupling, in PySCF, 5 runs (1 to 14 atoms): 10 to 711 s each on 4 vCPUs (AMD EPYC).", "ωB97X-D3(BJ) relaxations of an anion, in PySCF (14 atoms): 377 s on 4 vCPUs (AMD EPYC).", "ωB97X-D3(BJ) relaxations of an anion, with its vibrations, and its single points in four functionals and with spin–orbit coupling, in PySCF, 4 runs (1 to 13 atoms): 13 to 455 s each on 4 vCPUs (AMD EPYC).", "CCSD(T) in a quadruple-zeta basis, in PySCF, 6 runs (1 to 4 atoms): 7 to 14 s each on 4 vCPUs (AMD EPYC)."]}